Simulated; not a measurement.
{"material": "amorphous BGaO₃ on GaN", "family": "amorphous insulators on GaN and silicon carbide", "design": {"channel": "GaN", "host": "B", "guest": "Ga", "share": 0.5, "nitrogen": 0}, "what": "one cell of amorphous BGaO₃", "formula": "Ga25B25O75", "method": "Quenched from the melt with the learned potential PET-MAD, which also gave the vibrations, and relaxed with its cell in r²SCAN (our DFT code). The gap with vibrations is from one snapshot, so its difference from the gap at rest is noisy. A gap is at Γ. It passes over one filled level for every 20 anions, and up to as many empty ones that are spread over fewer than ten atoms. The optical permittivity is from r²SCAN in VASP.", "check_against_measurements": {"summary": "Barriers for holes were compared with 18 photoemission values from three groups, mostly of simple oxides on GaN. A change of insulator within one group's values was 0.63 eV off, against 1.03 eV for predicting no change, but among the metal oxides alone it was hardly better than predicting no change. Barriers for electrons failed the same check (1.6 eV off, no better than no change), and oxynitrides, the interface's own dipole and the other properties are unchecked.", "properties": {"barrier for holes": {"bar": "missed, with an error in a change of 0.63 eV, where 0.5 was allowed and predicting no change gives 1.03", "least_change_taken_as_resolved": "0.65 eV"}}, "failed": {"barrier for electrons": "an error in a change of 1.63 eV, against a bar of 0.50 and 1.60 for predicting no change"}}, "known_limit": "Against 12 measured cases on GaN and SiC, ten of this method's conduction edges were within about 0.8 eV, as often high as low. MgO's was about 3 eV too low, and that of an oxide of Al and Ti 1.5 eV too high. So a change in the barrier for electrons between insulators was no better than predicting none.", "caveats": ["By our own rule, a cell is partly crystallised if its cations' strongest Bragg peak is over half a perfect crystal's. Glassy ones have 0.15 to 0.4 of it, and some lie between.", "The hybrid's gaps of these glasses can miss those of real films by about 2 eV either way. Silica's is 9.9 eV against a measured 8.9 (Afanas'ev and Stesmans, 2000), and MgO's barriers on GaN are 2.3 eV for holes and 0.1 for electrons, against a measured 1.2 and 2.8 (Supardan and colleagues, 2019)."], "quench_ps": 15.0, "partly_crystallised": false, "density_g_cm3": 3.383, "optical_permittivity_zz": 2.679, "gap_ev": {"r2scan": 3.293, "hse06": 4.486, "dielectric_dependent_pbe0": 6.515, "dielectric_dependent_pbe0_with_vibrations": 6.378}, "cations": {"B": {"anions_around": 3.0, "median_bond_angstrom": 1.371}, "Ga": {"anions_around": 4.4, "median_bond_angstrom": 1.88}}, "largest_force_left_ev_angstrom": 0.034, "structure_from_learned_potential": {"lattice_angstrom": [[11.717, 0.0, 0.0], [0.0, 11.717, 0.0], [0.0, 0.0, 11.717]], "sites_fractional": [["B", 0.5415, 0.7728, 0.7884], ["O", 0.622, 0.6914, 0.299], ["O", 0.5424, 0.3481, 0.4847], ["O", 0.6671, 0.2579, 0.6151], ["B", 0.44, 0.465, 0.2121], ["O", 0.2152, 0.6333, 0.2401], ["O", 0.8592, 0.5301, 0.8466], ["B", 0.3811, 0.4199, 0.7605], ["O", 0.063, 0.3061, 0.1231], ["Ga", 0.9272, 0.987, 0.7305], ["Ga", 0.5448, 0.5412, 0.8842], ["O", 0.8468, 0.7825, 0.0085], ["O", 0.7337, 0.301, 0.2466], ["B", 0.8229, 0.5364, 0.4208], ["O", 0.4272, 0.538, 0.1247], ["Ga", 0.1972, 0.701, 0.5976], ["O", 0.905, 0.1214, 0.5429], ["O", 0.6555, 0.7321, 0.0382], ["O", 0.2787, 0.5872, 0.5141], ["O", 0.7229, 0.9113, 0.1048], ["O", 0.7631, 0.954, 0.5407], ["B", 0.3461, 0.1082, 0.3915], ["O", 0.3192, 0.4712, 0.6753], ["Ga", 0.1911, 0.786, 0.2467], ["O", 0.0678, 0.0755, 0.7439], ["B", 0.9194, 0.8111, 0.9232], ["O", 0.7645, 0.4368, 0.3965], ["O", 0.0772, 0.2137, 0.584], ["Ga", 0.5866, 0.9804, 0.1187], ["O", 0.6376, 0.2134, 0.9829], ["B", 0.4363, 0.8671, 0.2876], ["Ga", 0.9431, 0.4088, 0.0983], ["O", 0.0106, 0.9976, 0.2647], ["B", 0.2943, 0.137, 0.0532], ["B", 0.1164, 0.1701, 0.6828], ["O", 0.8148, 0.3518, 0.032], ["Ga", 0.5156, 0.9818, 0.7913], ["B", 0.8254, 0.1739, 0.8122], ["O", 0.1185, 0.5229, 0.8176], ["O", 0.7743, 0.2759, 0.8042], ["B", 0.612, 0.2604, 0.5082], ["Ga", 0.1412, 0.0557, 0.8865], ["Ga", 0.7734, 0.4154, 0.8944], ["O", 0.4643, 0.9111, 0.187], ["O", 0.4282, 0.0313, 0.4349], ["B", 0.9836, 0.1999, 0.514], ["O", 0.6229, 0.8527, 0.7459], ["B", 0.7232, 0.6394, 0.2739], ["O", 0.1425, 0.855, 0.116], ["Ga", 0.421, 0.3487, 0.3951], ["O", 0.5054, 0.8325, 0.375], ["O", 0.2912, 0.3916, 0.4856], ["O", 0.9483, 0.8972, 0.6076], ["O", 0.6278, 0.4254, 0.8216], ["Ga", 0.9965, 0.5657, 0.9036], ["O", 0.908, 0.1513, 0.8916], ["Ga", 0.028, 0.3811, 0.3483], ["O", 0.5367, 0.9924, 0.6064], ["B", 0.4683, 0.0637, 0.5418], ["O", 0.5601, 0.1415, 0.8108], ["O", 0.8072, 0.6311, 0.3551], ["O", 0.1078, 0.8516, 0.3707], ["B", 0.8787, 0.9176, 0.5192], ["O", 0.3616, 0.0196, 0.7583], ["B", 0.6731, 0.6213, 0.0712], ["O", 0.9042, 0.4171, 0.2557], ["Ga", 0.6107, 0.2862, 0.7571], ["B", 0.795, 0.38, 0.2971], ["O", 0.9708, 0.2628, 0.4196], ["O", 0.0789, 0.5162, 0.4236], ["O", 0.4322, 0.3163, 0.7574], ["O", 0.2381, 0.0882, 0.144], ["O", 0.0532, 0.6628, 0.5659], ["O", 0.7387, 0.5971, 0.1672], ["O", 0.6361, 0.7459, 0.4978], ["O", 0.2285, 0.4211, 0.0802], ["O", 0.3864, 0.4885, 0.3186], ["O", 0.2523, 0.6675, 0.9827], ["O", 0.0321, 0.053, 0.0085], ["O", 0.5574, 0.6621, 0.7906], ["O", 0.644, 0.165, 0.4491], ["Ga", 0.2415, 0.9247, 0.4439], ["Ga", 0.2976, 0.8699, 0.7531], ["O", 0.0087, 0.5393, 0.0557], ["Ga", 0.1038, 0.0173, 0.1463], ["Ga", 0.6374, 0.8703, 0.5859], ["Ga", 0.4809, 0.2104, 0.1936], ["O", 0.5582, 0.0171, 0.9587], ["O", 0.9006, 0.5413, 0.5076], ["O", 0.3838, 0.2038, 0.332], ["Ga", 0.7517, 0.1206, 0.5588], ["Ga", 0.1499, 0.7887, 0.9724], ["O", 0.3979, 0.186, 0.0685], ["O", 0.6324, 0.5331, 0.0104], ["O", 0.4246, 0.1614, 0.5841], ["O", 0.0148, 0.7369, 0.9114], ["O", 0.8582, 0.1233, 0.0904], ["O", 0.9095, 0.9052, 0.8596], ["O", 0.2557, 0.138, 0.9426], ["O", 0.4438, 0.8323, 0.8214], ["O", 0.2088, 0.2166, 0.7313], ["B", 0.5906, 0.7551, 0.3917], ["B", 0.0116, 0.5778, 0.5021], ["O", 0.389, 0.4939, 0.8552], ["O", 0.6084, 0.1219, 0.1838], ["Ga", 0.2325, 0.5201, 0.3603], ["O", 0.1661, 0.3936, 0.2721], ["B", 0.154, 0.3711, 0.1515], ["O", 0.2506, 0.8539, 0.5828], ["B", 0.0075, 0.9199, 0.3473], ["B", 0.9249, 0.1114, 0.0011], ["Ga", 0.2746, 0.5661, 0.1031], ["B", 0.7414, 0.8132, 0.0509], ["O", 0.2366, 0.0758, 0.4065], ["O", 0.4989, 0.3642, 0.222], ["O", 0.318, 0.8537, 0.3168], ["O", 0.1907, 0.9027, 0.8706], ["O", 0.8018, 0.0885, 0.7332], ["B", 0.5858, 0.1287, 0.9293], ["O", 0.2586, 0.7118, 0.7417], ["Ga", 0.2518, 0.5873, 0.8401], ["O", 0.9101, 0.9039, 0.4083], ["Ga", 0.7364, 0.222, 0.1113], ["B", 0.299, 0.4787, 0.5608], ["Ga", 0.3555, 0.1761, 0.7237]]}, "structure_after_r2scan": {"lattice_angstrom": [[11.864, -0.059, 0.187], [-0.059, 11.45, 0.128], [0.187, 0.128, 11.616]], "sites_fractional": [["B", 0.5232, 0.7712, 0.8141], ["O", 0.6249, 0.6817, 0.3149], ["O", 0.5536, 0.3571, 0.4674], ["O", 0.6622, 0.275, 0.6192], ["B", 0.4467, 0.4564, 0.1756], ["O", 0.2204, 0.629, 0.2317], ["O", 0.8516, 0.536, 0.8518], ["B", 0.3824, 0.4258, 0.7538], ["O", 0.0641, 0.2957, 0.1249], ["Ga", 0.9253, 0.0074, 0.7278], ["Ga", 0.5214, 0.5324, 0.936], ["O", 0.8414, 0.7755, 0.9979], ["O", 0.7351, 0.2978, 0.2538], ["B", 0.8299, 0.5274, 0.4343], ["O", 0.4268, 0.5359, 0.0849], ["Ga", 0.1983, 0.704, 0.592], ["O", 0.9034, 0.1349, 0.5742], ["O", 0.6588, 0.7291, 0.0653], ["O", 0.2828, 0.5968, 0.4989], ["O", 0.7293, 0.919, 0.0923], ["O", 0.7661, 0.9519, 0.5555], ["B", 0.3582, 0.1085, 0.3817], ["O", 0.3303, 0.4834, 0.664], ["Ga", 0.189, 0.7851, 0.242], ["O", 0.0685, 0.0925, 0.741], ["B", 0.9179, 0.8146, 0.9161], ["O", 0.7742, 0.4262, 0.4067], ["O", 0.0831, 0.2223, 0.5709], ["Ga", 0.5895, 0.9711, 0.1231], ["O", 0.6389, 0.2074, 0.9918], ["B", 0.4329, 0.8484, 0.2946], ["Ga", 0.9469, 0.4017, 0.0965], ["O", 0.0099, 0.0041, 0.2668], ["B", 0.2947, 0.1381, 0.0419], ["B", 0.1221, 0.183, 0.6727], ["O", 0.8173, 0.3492, 0.0363], ["Ga", 0.506, 0.9845, 0.8022], ["B", 0.8132, 0.184, 0.8198], ["O", 0.111, 0.5242, 0.8047], ["O", 0.7644, 0.2883, 0.8115], ["B", 0.6188, 0.27, 0.5078], ["Ga", 0.1399, 0.0647, 0.8805], ["Ga", 0.7554, 0.4296, 0.9133], ["O", 0.474, 0.8893, 0.194], ["O", 0.4394, 0.0302, 0.4221], ["B", 0.9821, 0.2029, 0.5187], ["O", 0.6047, 0.8503, 0.7576], ["B", 0.7286, 0.635, 0.2934], ["O", 0.1357, 0.8558, 0.1131], ["Ga", 0.4307, 0.3483, 0.3873], ["O", 0.4852, 0.8025, 0.3879], ["O", 0.3046, 0.4001, 0.4748], ["O", 0.9537, 0.9076, 0.611], ["O", 0.6071, 0.4274, 0.8511], ["Ga", 0.9908, 0.5658, 0.896], ["O", 0.9009, 0.1586, 0.891], ["Ga", 0.0284, 0.3738, 0.3478], ["O", 0.5405, 0.9968, 0.6003], ["B", 0.4764, 0.0646, 0.5289], ["O", 0.5578, 0.1452, 0.8181], ["O", 0.808, 0.6291, 0.3767], ["O", 0.1047, 0.8518, 0.3681], ["B", 0.8795, 0.9171, 0.5272], ["O", 0.3621, 0.0256, 0.7499], ["B", 0.6865, 0.6161, 0.0915], ["O", 0.9084, 0.4136, 0.2564], ["Ga", 0.6059, 0.2981, 0.7648], ["B", 0.8006, 0.374, 0.3027], ["O", 0.9636, 0.25, 0.4149], ["O", 0.0856, 0.507, 0.4232], ["O", 0.4358, 0.3219, 0.7434], ["O", 0.2365, 0.0888, 0.1356], ["O", 0.058, 0.6581, 0.5636], ["O", 0.7514, 0.5933, 0.1867], ["O", 0.6286, 0.7433, 0.5113], ["O", 0.2344, 0.4081, 0.078], ["O", 0.3908, 0.4727, 0.2834], ["O", 0.2421, 0.6668, 0.9741], ["O", 0.0302, 0.0598, 0.0032], ["O", 0.5417, 0.6632, 0.8445], ["O", 0.656, 0.169, 0.4587], ["Ga", 0.236, 0.927, 0.4369], ["Ga", 0.2937, 0.8741, 0.7487], ["O", 0.0186, 0.5325, 0.0475], ["Ga", 0.0989, 0.0247, 0.1417], ["Ga", 0.6354, 0.8695, 0.5977], ["Ga", 0.4855, 0.2078, 0.1741], ["O", 0.5531, 0.0116, 0.9648], ["O", 0.9106, 0.5268, 0.5154], ["O", 0.3942, 0.2082, 0.3182], ["Ga", 0.7485, 0.126, 0.5782], ["Ga", 0.1427, 0.7911, 0.9679], ["O", 0.4011, 0.1795, 0.0536], ["O", 0.6511, 0.5275, 0.0274], ["O", 0.429, 0.1663, 0.5646], ["O", 0.0123, 0.7395, 0.9041], ["O", 0.8609, 0.1224, 0.0953], ["O", 0.9121, 0.9154, 0.8576], ["O", 0.254, 0.1478, 0.9329], ["O", 0.4256, 0.8354, 0.836], ["O", 0.2164, 0.2295, 0.7126], ["B", 0.5826, 0.7429, 0.4065], ["B", 0.0193, 0.5686, 0.5041], ["O", 0.3739, 0.4882, 0.8538], ["O", 0.6064, 0.1134, 0.1915], ["Ga", 0.2384, 0.511, 0.3513], ["O", 0.1676, 0.3821, 0.271], ["B", 0.1564, 0.3584, 0.1512], ["O", 0.244, 0.8624, 0.5798], ["B", 0.0052, 0.921, 0.3488], ["B", 0.9223, 0.1151, 0.9996], ["Ga", 0.2653, 0.5607, 0.0907], ["B", 0.7435, 0.8125, 0.051], ["O", 0.2484, 0.08, 0.3984], ["O", 0.5152, 0.3649, 0.1706], ["O", 0.3126, 0.8484, 0.3146], ["O", 0.1857, 0.9091, 0.8646], ["O", 0.786, 0.093, 0.746], ["B", 0.5841, 0.1263, 0.9355], ["O", 0.2611, 0.7123, 0.7335], ["Ga", 0.2443, 0.5837, 0.8324], ["O", 0.9086, 0.9028, 0.4137], ["Ga", 0.7379, 0.2172, 0.1188], ["B", 0.3095, 0.4899, 0.5501], ["Ga", 0.3593, 0.1827, 0.7056]]}, "run_times": ["r²SCAN and HSE06 on the channel's crystal in our DFT code (4 atoms): 11 s on 16 vCPUs (Intel Xeon).", "melt, quench and vibrations of the glass with PET-MAD, 6 runs (125 atoms): 2,624 to 2,868 s each on 4 vCPUs (AMD EPYC).", "r²SCAN relaxation of the glass in our DFT code, 6 runs (125 atoms): 252 to 735 s each on 16 vCPUs (AMD EPYC).", "levels of the glass in our DFT code, once with HSE06 and twice with dielectric-dependent PBE0, 6 runs (125 atoms): 274 to 539 s each on 16 vCPUs (AMD EPYC, Intel Xeon).", "melt and quench of the insulator on the channel with PET-MAD, 10 runs (312 atoms): 1,412 to 2,368 s each on 16 vCPUs (AMD EPYC).", "r²SCAN relaxation of the stack in our DFT code, 10 runs (402 atoms): 424 to 1,030 s each on 16 vCPUs (Intel Xeon)."]}